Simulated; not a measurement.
{"series": "Ru(dmbd)(CO)3* + O* → Ru(CO)3* + CH3C(CH2)C(CH2)(CH3)O* (dmbd is 2,3-dimethylbutadiene, C6H10) on Ru(0001)", "what_changes": "the layer that covers the face", "about": "These values are gathered from the members' own records, and the series may have further members that aren't given here. A pair of members is compared in the methods that have both. The methods disagree on it if two put it in opposite orders, each by more than any stated margin, and it's otherwise too close to tell if one is within that margin. Signs are counted likewise. A percentage is null where the mean size is within the margin. Agreement between methods doesn't show that they're right.", "quantities": [{"quantity": "the top above the reactants, in eV", "methods_and_checks": ["Plane-wave PAW DFT. rev-vdW-DF2 made the structures and vibrations, from starts that learned potentials proposed, and r²SCAN+rVV10, optB88-vdW and RPBE are single points on those structures. optB88-vdW is close kin to rev-vdW-DF2, so their agreement shows little. RPBE has no dispersion, so it binds large fragments too weakly, to the slab and to each other. A star marks what is adsorbed. Energies are electronic, with no zero-point energy unless they say so. PET-MAD ran with D3 dispersion. A covered cell keeps its whole layer, and no barrier to getting through that is counted. Against 15 barriers of small molecules on Ru, Rh, Ir and NiAl, derived from measurements (three are those of functionals that match molecular beams, one of them RPBE), the mean absolute error was 0.41 eV (46% of the mean size) in rev-vdW-DF2, 0.50 (55%) in r²SCAN+rVV10, 0.35 (39%) in optB88-vdW and 0.16 (18%) in RPBE. On average rev-vdW-DF2 put the 7 from the gas 0.56 eV (77%) too low, the 5 splittings on the surface 0.29 eV (31%) too low and the 3 recombinations 0.28 eV (22%) too high. In rev-vdW-DF2, 29 differences between them of over 0.2 eV (0.87 on average) were 58% off, and 86% had the right sign. So rev-vdW-DF2 missed our pass mark (0.2 eV and 25%, with differences under 50% off and 85% right in sign). RPBE met it. Trends between faces are barely tested. No measured case had a halogen, a precursor or a large ligand, or was on Mo or a silicide. That check is of clean faces. Among spectators only two values were checked, water's binding among O on Ru and CO's barrier to burning among O on Rh (with 0.44 of a layer, against the measured 0.5), and the mean absolute error was 0.18 eV (20% of the mean size) in rev-vdW-DF2, 0.33 (37%) in r²SCAN+rVV10, 0.18 (21%) in optB88-vdW and 0.27 (30%) in RPBE. These are too few for a pass."], "members": [{"member": "none", "note": "On the lowest proposed path DFT couldn't converge this step's saddle, so the barrier is only an estimate, which may be too high or too low.", "r²SCAN+rVV10": 2.4, "optB88-vdW": 2.43, "RPBE": 2.59}, {"member": "O*, 8 in the cell, or 5.0 a nm²", "note": "On the lowest proposed path DFT couldn't converge this step's saddle, so the barrier is only an estimate, which may be too high or too low. Its own record lists doubts.", "r²SCAN+rVV10": 3.67, "optB88-vdW": 3.18, "RPBE": 3.35}, {"member": "O*, 12 in the cell, or 7.5 a nm²", "note": "On the lowest proposed path DFT couldn't converge this step's saddle, so the barrier is only an estimate, which may be too high or too low. Its own record lists doubts.", "rev-vdW-DF2": 2.76, "r²SCAN+rVV10": 2.68, "optB88-vdW": 2.64, "RPBE": 2.61}]}]}